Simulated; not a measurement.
{"material": "amorphous Ge₃₁Si₂₂Te₃₀Se₁₇", "nominal_atomic_percent": {"Ge": 31.0, "Se": 17.0, "Si": 22.0, "Te": 30.0}, "how_its_cells_were_made": "A learned potential (a NEP) cooled 6 melts of about 100 atoms (starting temperature 1200 K) at 0.7 K/ps, under 0.3 GPa, and another, PET-MAD, annealed them. VASP, in r²SCAN+rVV10 without spin, then relaxed each glass's atoms and volume at 0 K. The melts were cooled under a load, which was chosen to bring six trial glasses near their measured densities. So fast a quench leaves more disorder than a real glass has, and the composition may really crystallise or unmix.", "cells": 6, "density": {"method": "The volume that VASP's r²SCAN+rVV10 gave after the learned potential's quench.", "known_error": "It was about 4% under the measured density in 32 chalcogenide glasses and films.", "g_per_cm3": 4.49}, "thermal_conductivity": {"method": "Calculated by the harmonic theory of Allen and Feldman, in r²SCAN+rVV10 without spin, by our plane-wave PAW DFT code. That relaxed each cell's atoms again at its volume, to 0.003 eV/Å, and found its force constants by perturbation theory, at 300 eV and Γ. They were interpolated to 4×4×4 wavevectors, with the long-ranged forces of the Born charges. Those forces are left out in cells 5 and 6, where the filled and empty levels at that k-point, which may be a defect's, lie within 0.5 eV, and the levels there are smeared by 0.05 eV. A mode's diffusivity sums its couplings to the others by the heat flux, and we gave that sum's delta function a Gaussian's standard deviation of 0.44 to 0.45 meV, which is four spacings of the lower half of the modes. The modes have Bose–Einstein statistics, and the structure is frozen at every temperature. Anharmonicity, the long free paths of sound waves, any electrons' heat and a film's interfaces are left out.", "known_error": "It usually reads low, and it failed its check on changes. For about 35 chalcogenide glasses and films at room temperature, it gave a median of about 0.75 of the measured value, and 0.6 to 1.15 for eight in ten. Most bulk selenides read about 0.7, as did Ge₂Sb₂Te₅, the best-measured film, while one laboratory's films and two Te-rich glasses mostly read high. It followed the changes among bulk Ge–Ga–Se glasses, but among like tellurides it did worse than assuming none. Other temperatures are unchecked, and many such glasses soften or crystallise below 600 K.", "numerical_tests": "In tests on about ten chalcogenide cells, another k-point moved the value at 300 K by up to 4%, and the recommended 500 eV by about 1% at most. Leaving out the Born charges' forces lowered it by 2 to 6%. VASP's force constants, with our own sum, gave 7% more in one cell. Twice the atoms moved GeSe₂'s by −1 ± 3%.", "at_300_k_w_per_m_k": 0.157, "its_standard_error_over_the_cells": 0.001, "by_cell_at_300_k_w_per_m_k": {"1": 0.161, "2": 0.154, "3": 0.159, "4": 0.159, "5": 0.155, "6": 0.154}, "thermal_diffusivity_at_300_k_mm2_per_s": 0.122, "by_temperature_w_per_m_k": {"100 K": 0.14, "150 K": 0.15, "200 K": 0.154, "250 K": 0.156, "300 K": 0.157, "400 K": 0.158, "500 K": 0.159, "600 K": 0.159}}, "minimum_thermal_conductivity": {"method": "Cahill and Pohl's formula, for comparison, with the speeds of sound from Voigt's averages of VASP's r²SCAN+rVV10 elastic constants. For those a learned potential proposed how the ions follow a strain.", "known_error": "It reads high. For about 35 chalcogenides, the value at 300 K was a median 1.3 times the measured one, and 1.1 to 2.1 for eight in ten. Such cells' Young's moduli average about 14% under the measured ones, so the speeds are probably a little low.", "longitudinal_and_transverse_speeds_km_per_s": [2.86, 1.61], "at_300_k_w_per_m_k": 0.35, "at_high_temperature_w_per_m_k": 0.35}, "thermodynamics": {"method": "Our harmonic sums over the same r²SCAN+rVV10 modes of our DFT code, at constant volume.", "known_error": "They weren't checked against measurements. They leave out anharmonicity, expansion, the glass transition and the configurational entropy.", "heat_capacity_j_per_g_k": {"100 K": 0.198, "150 K": 0.24, "200 K": 0.264, "250 K": 0.278, "300 K": 0.287, "400 K": 0.296, "500 K": 0.301, "600 K": 0.304}, "vibrational_entropy_at_300_k_j_per_k_and_mole_of_atoms": 37.9, "zero_point_energy_mev_per_atom": 32.1}, "vibrations": {"method": "Our sums over the same harmonic r²SCAN+rVV10 modes and Allen–Feldman diffusivities of our DFT code, with the cells pooled. A participation ratio is 1 where all atoms share a mode's energy equally.", "known_error": "They weren't checked against measurements. In four cells of various glasses, VASP's wavenumbers agreed within about 5 cm⁻¹ (root mean square). So small a cell describes the lowest band poorly, and overstates a localised mode's participation ratio.", "columns": ["per cent of the modes", "their mean diffusivity in mm²/s", "per cent of the conductivity at 300 K", "their mean participation ratio at Γ", "per cent of the infrared intensity at Γ, by the Born charges of cells 1, 2, 3 and 4"], "by_wavenumber_per_cm": {"0 to 50": [13.1, 0.326, 37.7, 0.29, 1.8], "50 to 100": [26.1, 0.178, 40.7, 0.39, 7.2], "100 to 150": [14.7, 0.093, 11.8, 0.31, 10.2], "150 to 200": [12.5, 0.05, 5.3, 0.19, 16.8], "200 to 250": [9.3, 0.027, 2.1, 0.13, 9.6], "250 to 300": [5.7, 0.017, 0.8, 0.09, 6.8], "300 to 350": [4.8, 0.013, 0.4, 0.05, 13.7], "350 to 400": [6.6, 0.02, 0.9, 0.06, 17.8], "400 to 450": [4.4, 0.01, 0.3, 0.05, 12.4], "450 to 500": [2.4, 0.006, 0.1, 0.04, 3.3], "500 to 550": [0.4, 0.001, 0.0, 0.03, 0.4]}}, "dielectric_response": {"method": "Perturbation theory in r²SCAN+rVV10 by our DFT code, on one shifted k-point, with the ions' part from the harmonic modes at Γ. One soft mode can dominate that part in a cell, so these are medians over cells 1, 2, 3 and 4.", "known_error": "These weren't checked against measurements, and defect levels in a quenched cell's gap can inflate them. In 99 chalcogenide cells the electronic constant was a median 6% above that of a method in VASP, and the static one 9%. In cells 1, 2, 3 and 4, the program warned that the k-points may be too few for this response.", "electronic_dielectric_constant": 11.5, "static_dielectric_constant": 16.1, "mean_born_charges_e": {"Ge": 1.26, "Se": -1.77, "Si": 1.45, "Te": -1.37}}, "run_times": ["r²SCAN+rVV10 relaxation, perturbation theory with a field and Allen–Feldman sums in our DFT code, 4 runs (100 atoms): 830 to 1,032 s each on 16 vCPUs (AMD EPYC).", "r²SCAN+rVV10 relaxation, perturbation theory and Allen–Feldman sums in our DFT code, 2 runs (100 atoms): 856 to 1,081 s each on 16 vCPUs (AMD EPYC)."]}